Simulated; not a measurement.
{"formula": "Na3LiZr2S6", "space_group": "C2/m", "property": "relaxed structure and formation energy", "method": {"name": "r²SCAN", "program": "dft", "known_error": "On compounds other than oxides and halides in our tests, it missed measured formation enthalpies by 0.06 eV per atom and volumes by 1.6% on average. Its competing phases and elements may have used any of our builds. Put on one zero, their energies agreed within 0.13 meV per atom in nine of ten, but about one magnetic run in fifty ended in another state."}, "notes": ["A learned potential took the relaxation's first steps, and DFT finished it. No distortion of lower symmetry was looked for, except any that an order of spins or orbitals brings, so the crystal may be unstable against one.", "The hull is built from a list of measured and predicted phases of these elements, in the same method. Most of those were relaxed by a learned potential and then loosely by DFT, which in a few left the potential's cell as it was.", "In our tests the cohesive energies of 22 transition metals missed by 0.4 eV per atom on average, and a compound carries its elements' errors in proportion.", "A label such as Na1 counts that element's sites, in the structure's order.", "Our list of phases has no other structure of this formula, so none was compared.", "The gap in r²SCAN is typically 20 to 30% too narrow, by our tests."], "structure": {"cell": {"a": 6.552, "b": 11.348, "c": 6.906, "beta": 108.48}, "sites": [["Na", "2a", 0, 0, 0], ["Na", "4g", 0, 0.3388, 0], ["Li", "2d", 0, 0.5, 0.5], ["Zr", "4h", 0, 0.1676, 0.5], ["S", "4i", 0.2254, 0, 0.7195], ["S", "8j", 0.2478, 0.3259, 0.72]], "relaxed_in": "r²SCAN", "before_relaxation": {"source": "a calculated one from the Alexandria database", "space_group": "C2/m", "cell": {"a": 6.574, "b": 11.388, "c": 6.974, "beta": 108.37}, "sites": [["Na", "2a", 0, 0, 0], ["Na", "4g", 0, 0.3376, 0], ["Li", "2d", 0, 0.5, 0.5], ["Zr", "4h", 0, 0.1675, 0.5], ["S", "4i", 0.2258, 0, 0.7187], ["S", "8j", 0.2468, 0.3264, 0.7186]]}}, "values": {"formation_energy_eV_per_atom": -1.724, "energy_above_hull_meV_per_atom": 0, "cohesive_energy_eV_per_atom": 4.55, "band_gap_eV": 2.01, "gap_is_direct": false, "least_direct_gap_eV": 2.16, "density_g_per_cm3": 3.07, "volume_Å3_per_atom": 20.29, "magnetic_order": "none", "dimensions_of_bonding": 3, "is_polar": false, "nearest_neighbours_Å": {"Zr–S": 2.57, "Li–S": 2.7, "Na–S": 2.78}, "neighbours": {"Na1": "6 S (2 at 2.78 and 4 at 2.89 Å) [NaS₆ octahedron, angles 81 to 99°]", "Na2": "6 S (2 at 2.82, 2 at 2.85 and 2 at 2.90 Å) [NaS₆ octahedron, angles 81 to 100°]", "Li": "6 S at 2.70 Å [LiS₆ octahedron, angles 86 to 94°]", "Zr": "6 S (2 at 2.57 and 4 at 2.58 Å) [ZrS₆ octahedron, angles 85 to 92°]", "S1": "2 Zr at 2.58 Å, 1 Li at 2.70 Å and 3 Na (1 at 2.78 and 2 at 2.85 Å)", "S2": "2 Zr at 2.57 and 2.58 Å, 1 Li at 2.70 Å and 3 Na (1 at 2.82, 1 at 2.89 and 1 at 2.90 Å)"}, "shortest_distances_of_other_pairs_Å": {"Na–Na": 3.66, "Li–Zr": 3.77, "Zr–Zr": 3.77, "Na–Li": 3.91, "Na–Zr": 3.94}, "lowest_mixture_of_other_formulas": [{"formula": "Na2ZrS3", "space_group": "C2/m", "share_of_atoms": 0.75, "formation_energy_eV_per_atom": -1.718, "structure_is_from": "the Materials Project"}, {"formula": "Li2ZrS3", "space_group": "C2/m", "share_of_atoms": 0.25, "formation_energy_eV_per_atom": -1.732, "structure_is_by_analogy": true}], "energy_above_that_mixture_meV_per_atom": -3}, "notes_on_the_results": {"notes": ["Through its 6 S, each Na shares edges with 6 Na, 2 Li and 4 Zr, and corners with 2 Li and 4 Zr. Through its 6 S, Li shares edges with 6 Na and 6 Zr, and corners with 6 Na. Through its 6 S, Zr shares edges with 6 Na, 3 Li and 3 Zr, and corners with 6 Na.", "The formation energy is relative to bcc Na, bcc Li, ω-Zr (lower in r²SCAN than its usual form) and orthorhombic S₈.", "The relaxed crystal is itself among the listed phases, one from Alexandria.", "No moments survive from a start with parallel spins.", "The band gap is indirect, from Γ to the zone-boundary point k = (0, 1, 0). The least direct gap lies at the zone-boundary point k = (0, 1, 0). Here k is in the reciprocal axes of the conventional cell."]}, "run_times": {"relaxation_and_ground_state": ["The learned potential PET-MAD, first guess at the structure, which DFT may not use (12 atoms): 10 s on 4 vCPUs (Intel Xeon).", "r²SCAN single point, 2 runs (12 atoms): 18 s (36 k-points, spin-polarised) and 37 s (180 k-points) on 4 vCPUs (Intel Xeon).", "r²SCAN relaxation (12 atoms, 36 k-points, 4 steps): 27 s on 4 vCPUs (Intel Xeon).", "r²SCAN single point with band energies (12 atoms, 36 k-points, bands at 75 k-points): 5 s on 16 vCPUs (AMD EPYC).", "r²SCAN single point with band energies (12 atoms, 36 k-points, bands at 10 k-points): 7 s on 4 vCPUs (AMD EPYC).", "Together these used 7.9 vCPU-minutes."]}}